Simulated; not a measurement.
{"material": "amorphous SiO₂/largely crystalline HfO₂ with an oxide layer of 75% Ca and 25% Nb", "family": "dipole layers between amorphous silica and largely crystalline hafnia", "design": {"dopant": "Nb", "codopant": "Ca", "share": 75}, "added_cations_1e14_per_cm2": {"Ca": 5.44, "Nb": 1.81}, "method": "Learned potentials made this structure. NEP89 quenched the two films, and PET-MAD relaxed them, and then, with every mass set to 25 u, melted the middle of the stack at 5000 K, held it at 3200 K for 4.5 ps, cooled it to 1400 K in 9 ps and then to 100 K, and relaxed it. r²SCAN at 500 eV (PAW, Γ point, dipole correction) then relaxed it for up to 12 steps, towards 0.12 eV/Å. Atoms tagged 0 stayed where the potentials put them, and those tagged 2 moved as one body. The undoped stacks' and crystalline oxides' values were calculated beforehand in the DFT code, with the same PAW files. A threshold shift is the vacuum step of a blank, which is the same stack with a layer of HfO₂, less this stack's.", "check_against_measurements": "This method missed its check: for six elements, differences between mean shifts were 0.32 V off, where 0.25 was allowed and predicting no change gives 0.44. That supports a large change's direction, and not its size. The other quantities are unchecked. No measured shift was compared for Ca. No measured shift was compared for Nb.", "limits": "There is no silicon channel, gate metal or fixed charge, and the layer was put at the interface by hand. The potentials have no explicit long-range electrostatics. PET-MAD's energies favour large dipoles more than r²SCAN's do, so it probably exaggerates differences between layers. The slab's free faces can set its gap. The melt's height is fixed by an assumed volume for each oxide, which the added thickness mostly repeats.", "note": "This is one small glass. Its step scatters from glass to glass by 0.6 to 1.2 V, depending on the layer, so only the mean of many is a prediction. A state's shares are as the DFT code divides it among the atoms, and another division would give other shares.", "zero_of_the_shifts": "The blank only adds HfO₂ to HfO₂, which should shift nothing, yet its vacuum step lies 0.26 ± 0.05 V from that of the stack with no layer, for an unknown cause. So the zero of these shifts is unsure by about that much, and those from the blank were mostly more negative than the measured ones.", "threshold_shift_of_all_cells_V": {"mean": -0.777, "standard_error": 0.077, "cells": 128, "mean_from_the_stack_with_no_layer": -0.513}, "r2SCAN": {"vacuum_step_hafnia_less_silica_eV": -1.641, "slab_gap_eV": 3.543, "highest_filled_state_shares": {"Si": 0.05, "O": 0.94, "Hf": 0.0, "Ca": 0.02, "Nb": 0.0}, "lowest_empty_state_shares": {"Si": 0.0, "O": 0.32, "Hf": 0.08, "Ca": 0.01, "Nb": 0.59}, "threshold_shift_V": -0.442, "largest_force_left_eV_per_angstrom": 0.091, "dopants": {"Ca": {"effective_coordination_number": 4.56, "oxygen_bond_angstrom": 2.34, "share_of_its_oxygens_on_Si": 0.62, "share_of_its_oxygens_on_Hf": 0.42}, "Nb": {"effective_coordination_number": 4.24, "oxygen_bond_angstrom": 1.882, "share_of_its_oxygens_on_Si": 0.22, "share_of_its_oxygens_on_Hf": 0.67}}, "Si_O_Si_bridges": 40, "oxygens_on_one_Si": 16, "O_O_bonds": 0}, "structure_from_the_learned_potentials": {"cell_angstrom": [10.5, 10.5, 29.0], "elements": "Si Si Si O O Si O Si O O O O O Si O Si O Si O O O Si O O Si O O O O O Si Si Si O Si Si O Si O O O O Si O Si O O O O O Si Si O O O Si Si O O O Si O O Si O O O O O O O O Hf O O O Hf O O O O O O O O O O O Hf Hf O O O O Hf O Hf Hf Hf Hf Hf O O O O Hf O Hf O Hf Hf O O O O Hf O O Hf O Hf Hf Hf O O Hf Hf O Hf Hf O O O O Hf O O O O O O O O O Ca O Nb Ca O O O O O Ca O Nb Ca O O O O Ca Ca", "tags": "1000001001111010101000100000111111001100000110100011111111101111011010001222122122122221111112211121212112121222112111222112211122122121112212211111111111111111111", "positions_angstrom": [[3.303, 6.716, 13.433], [4.351, 6.326, 8.831], [2.448, 8.462, 7.983], [2.838, 4.144, 6.142], [7.627, 9.33, 5.285], [5.653, 1.527, 7.732], [4.935, 0.922, 9.089], [7.677, 0.293, 5.979], [6.146, 0.677, 6.413], [2.925, 1.021, 14.963], [4.585, 5.906, 13.949], [3.943, 6.186, 10.369], [3.885, 8.152, 12.928], [7.079, 5.138, 6.085], [8.888, 1.005, 9.737], [1.261, 4.443, 6.392], [10.018, 3.659, 10.225], [0.442, 7.311, 6.333], [4.618, 9.356, 10.655], [1.574, 8.473, 6.599], [0.241, 3.421, 5.591], [9.214, 2.897, 5.908], [9.099, 4.481, 16.569], [8.537, 1.519, 5.248], [8.112, 7.9, 5.915], [5.745, 7.101, 8.673], [7.882, 7.853, 7.536], [10.353, 6.924, 7.784], [8.841, 7.446, 12.397], [0.289, 6.165, 10.149], [0.161, 7.502, 9.25], [9.215, 10.038, 10.392], [7.76, 7.772, 11.325], [2.078, 4.252, 10.301], [7.291, 6.694, 8.525], [4.309, 4.074, 6.821], [6.211, 7.619, 11.797], [8.788, 5.838, 15.636], [3.362, 9.729, 8.33], [4.557, 2.524, 7.133], [8.149, 4.062, 5.523], [8.451, 0.153, 7.397], [8.473, 1.536, 8.265], [1.41, 1.538, 12.765], [3.832, 10.412, 9.727], [7.405, 5.312, 7.677], [1.577, 8.274, 9.327], [3.285, 7.091, 7.897], [7.002, 2.208, 8.335], [9.685, 7.836, 5.48], [5.111, 8.761, 12.054], [1.654, 1.839, 14.408], [7.954, 6.809, 9.982], [2.47, 5.839, 12.34], [0.3, 1.188, 15.099], [9.194, 1.287, 15.011], [1.465, 0.104, 11.906], [10.384, 0.12, 11.375], [8.599, 10.374, 14.472], [4.376, 4.826, 8.256], [3.261, 4.918, 11.165], [4.213, 3.865, 11.81], [1.554, 9.34, 12.854], [0.647, 4.579, 9.617], [0.984, 4.418, 8.012], [2.536, 0.353, 10.661], [5.703, 9.949, 13.014], [9.368, 2.627, 7.505], [7.861, 9.432, 11.021], [7.318, 6.586, 5.35], [1.026, 5.926, 5.755], [5.529, 4.662, 5.895], [1.209, 9.828, 19.56], [3.907, 6.332, 21.929], [6.394, 1.086, 23.688], [3.907, 9.831, 21.931], [6.509, 2.659, 19.568], [6.437, 6.332, 21.731], [1.19, 6.328, 21.752], [6.055, 3.132, 17.65], [6.393, 4.583, 23.686], [3.595, 1.078, 23.749], [7.543, 8.394, 19.084], [8.834, 8.08, 23.752], [1.149, 4.578, 23.708], [6.394, 8.088, 23.681], [9.164, 2.825, 21.937], [10.406, 1.009, 20.131], [6.163, 9.86, 19.6], [5.418, 6.394, 15.743], [5.576, 4.575, 19.932], [0.254, 4.622, 20.168], [2.121, 9.33, 17.481], [6.436, 9.839, 21.727], [2.446, 6.329, 23.332], [8.725, 7.179, 16.548], [1.627, 6.312, 19.691], [9.642, 4.525, 18.527], [10.281, 1.077, 22.232], [9.35, 1.255, 18.44], [7.687, 9.83, 23.316], [2.514, 8.239, 19.775], [1.191, 9.83, 21.751], [8.421, 3.075, 19.19], [2.765, 4.59, 19.834], [2.446, 2.827, 23.332], [8.602, 2.544, 14.178], [10.278, 4.576, 22.234], [4.15, 7.951, 16.228], [7.687, 6.33, 23.319], [2.446, 9.829, 23.332], [9.163, 9.828, 21.935], [10.484, 7.976, 20.063], [4.09, 4.878, 16.218], [6.438, 2.828, 21.729], [1.811, 2.734, 19.563], [8.567, 1.62, 16.506], [0.326, 2.785, 18.152], [7.686, 2.826, 23.318], [3.594, 8.079, 23.748], [5.025, 4.581, 22.212], [7.262, 3.233, 15.846], [6.545, 6.525, 19.583], [1.191, 2.823, 21.75], [3.909, 2.83, 21.933], [9.325, 7.83, 18.335], [4.187, 4.626, 18.212], [2.148, 7.025, 14.521], [5.024, 8.083, 22.21], [5.026, 1.081, 22.212], [5.262, 1.167, 20.125], [1.15, 8.08, 23.709], [8.833, 4.576, 23.75], [5.752, 6.201, 17.804], [10.28, 8.079, 22.234], [8.409, 6.007, 19.138], [2.42, 0.856, 19.59], [10.026, 9.814, 18.156], [1.15, 1.081, 23.709], [8.836, 1.076, 23.75], [3.217, 2.892, 18.047], [9.164, 6.329, 21.94], [3.593, 4.581, 23.747], [6.601, 7.894, 14.911], [9.74, 2.432, 11.888], [7.215, 5.279, 15.292], [6.795, 9.659, 14.556], [0.365, 7.053, 12.858], [9.73, 8.786, 9.544], [0.376, 6.218, 18.038], [3.096, 6.415, 18.188], [5.732, 2.585, 15.002], [5.203, 8.018, 20.066], [1.445, 5.272, 15.79], [4.787, 9.838, 18.174], [3.58, 8.37, 18.012], [2.556, 9.258, 14.914], [6.012, 10.47, 15.896], [1.823, 3.415, 14.58], [7.502, 0.767, 19.035], [9.987, 5.881, 14.601], [4.424, 1.436, 16.699], [4.11, 3.606, 13.94]]}, "structure_after_r2SCAN": {"cell_angstrom": [10.5, 10.5, 29.0], "elements": "Si Si Si O O Si O Si O O O O O Si O Si O Si O O O Si O O Si O O O O O Si Si Si O Si Si O Si O O O O Si O Si O O O O O Si Si O O O Si Si O O O Si O O Si O O O O O O O O Hf O O O Hf O O O O O O O O O O O Hf Hf O O O O Hf O Hf Hf Hf Hf Hf O O O O Hf O Hf O Hf Hf O O O O Hf O O Hf O Hf Hf Hf O O Hf Hf O Hf Hf O O O O Hf O O O O O O O O O Ca O Nb Ca O O O O O Ca O Nb Ca O O O O Ca Ca", "tags": "1000001001111010101000100000111111001100000110100011111111101111011010001222122122122221111112211121212112121222112111222112211122122121112212211111111111111111111", "positions_angstrom": [[3.545, 6.602, 13.455], [4.351, 6.326, 8.831], [2.448, 8.462, 7.983], [2.838, 4.144, 6.142], [7.627, 9.33, 5.285], [5.653, 1.527, 7.732], [4.976, 0.89, 9.084], [7.677, 0.293, 5.979], [6.146, 0.677, 6.413], [3.376, 0.824, 14.809], [4.843, 5.771, 13.906], [3.958, 6.164, 10.369], [4.075, 8.058, 12.939], [7.079, 5.138, 6.085], [8.934, 0.994, 9.729], [1.261, 4.443, 6.392], [10.063, 3.66, 10.239], [0.442, 7.311, 6.333], [4.734, 9.327, 10.67], [1.574, 8.473, 6.599], [0.241, 3.421, 5.591], [9.214, 2.897, 5.908], [9.629, 4.212, 16.477], [8.537, 1.519, 5.248], [8.112, 7.9, 5.915], [5.745, 7.101, 8.673], [7.882, 7.853, 7.536], [10.353, 6.924, 7.784], [8.986, 7.398, 12.371], [0.347, 6.164, 10.154], [0.176, 7.493, 9.246], [9.293, 10.04, 10.384], [7.895, 7.724, 11.3], [2.107, 4.236, 10.325], [7.291, 6.694, 8.525], [4.309, 4.074, 6.821], [6.343, 7.53, 11.739], [9.244, 5.551, 15.543], [3.362, 9.729, 8.33], [4.557, 2.524, 7.133], [8.149, 4.062, 5.523], [8.451, 0.153, 7.397], [8.473, 1.536, 8.265], [1.594, 1.404, 12.783], [3.911, 10.354, 9.728], [7.405, 5.312, 7.677], [1.593, 8.265, 9.332], [3.285, 7.091, 7.897], [7.002, 2.208, 8.335], [9.685, 7.836, 5.48], [5.278, 8.695, 12.044], [2.05, 1.638, 14.383], [8.041, 6.79, 9.942], [2.632, 5.752, 12.399], [0.79, 0.895, 15.176], [9.678, 0.974, 14.986], [1.579, -0.008, 11.898], [10.509, 0.088, 11.34], [9.096, 10.081, 14.394], [4.376, 4.826, 8.256], [3.337, 4.857, 11.16], [4.324, 3.793, 11.734], [1.676, 9.217, 12.831], [0.684, 4.574, 9.62], [0.984, 4.418, 8.012], [2.635, 0.284, 10.668], [5.979, 9.79, 13.035], [9.368, 2.627, 7.505], [7.98, 9.4, 11.072], [7.318, 6.586, 5.35], [1.026, 5.926, 5.755], [5.529, 4.662, 5.895], [1.856, 9.508, 19.472], [4.603, 5.979, 21.846], [7.09, 0.732, 23.605], [4.603, 9.478, 21.848], [7.148, 2.304, 19.487], [7.132, 5.979, 21.649], [1.885, 5.975, 21.67], [6.624, 2.803, 17.582], [7.089, 4.23, 23.603], [4.291, 0.725, 23.666], [8.18, 8.041, 19.008], [9.53, 7.727, 23.669], [1.845, 4.225, 23.626], [7.09, 7.735, 23.599], [9.859, 2.472, 21.854], [11.057, 0.688, 20.033], [6.815, 9.512, 19.516], [5.87, 6.135, 15.643], [6.216, 4.232, 19.846], [0.889, 4.275, 20.066], [2.745, 9.078, 17.46], [7.132, 9.486, 21.645], [3.142, 5.976, 23.249], [9.306, 6.886, 16.465], [2.262, 5.972, 19.595], [10.26, 4.176, 18.426], [10.977, 0.724, 22.149], [9.977, 0.916, 18.342], [8.383, 9.477, 23.233], [3.156, 7.907, 19.697], [1.886, 9.477, 21.668], [9.048, 2.741, 19.117], [3.398, 4.246, 19.744], [3.141, 2.474, 23.249], [9.106, 2.248, 14.154], [10.974, 4.224, 22.151], [4.63, 7.671, 16.134], [8.383, 5.976, 23.236], [3.142, 9.476, 23.25], [9.859, 9.475, 21.852], [11.141, 7.626, 19.971], [4.688, 4.527, 16.131], [7.134, 2.475, 21.646], [2.422, 2.397, 19.47], [9.054, 1.32, 16.472], [0.937, 2.453, 18.039], [8.382, 2.473, 23.235], [4.29, 7.726, 23.665], [5.721, 4.228, 22.13], [7.747, 2.948, 15.774], [7.172, 6.176, 19.479], [1.887, 2.47, 21.667], [4.605, 2.477, 21.85], [9.95, 7.492, 18.262], [4.8, 4.273, 18.122], [2.43, 6.917, 14.581], [5.72, 7.73, 22.127], [5.722, 0.728, 22.129], [5.916, 0.809, 20.051], [1.846, 7.727, 23.626], [9.529, 4.223, 23.667], [6.331, 5.921, 17.702], [10.975, 7.726, 22.151], [9.04, 5.665, 19.056], [3.066, 0.53, 19.56], [10.643, 9.475, 18.076], [1.846, 0.728, 23.626], [9.532, 0.723, 23.668], [3.82, 2.54, 17.962], [9.86, 5.976, 21.857], [4.289, 4.228, 23.664], [7.081, 7.626, 14.826], [9.967, 2.407, 11.912], [7.683, 5.0, 15.226], [7.266, 9.383, 14.412], [0.562, 7.019, 12.809], [9.758, 8.796, 9.497], [0.995, 5.874, 17.934], [3.728, 6.089, 18.12], [6.226, 2.362, 14.88], [5.854, 7.675, 19.993], [1.782, 5.06, 15.683], [5.455, 9.474, 18.077], [4.204, 8.051, 17.953], [2.805, 9.111, 14.924], [6.616, 10.232, 15.794], [2.251, 3.2, 14.588], [8.15, 0.427, 18.975], [10.351, 5.58, 14.408], [4.953, 1.138, 16.54], [4.527, 3.404, 13.856]]}, "run_times": ["melt and quench of 2 cells with the learned potential PET-MAD, 64 runs (163 atoms): 3,437 to 7,328 s each on 4 vCPUs (AMD EPYC).", "r²SCAN relaxation, 128 runs (163 atoms): 124 to 927 s each on 16 vCPUs (AMD EPYC, Intel Xeon).", "HSE06 single point, 4 runs (163 atoms): 582 to 1,084 s each on 16 vCPUs (AMD EPYC, Intel Xeon)."]}